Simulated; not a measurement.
{"formula": "InVO4", "space_group": "C2/m", "property": "Bader charges", "method": {"name": "r²SCAN, with Bader's analysis of the density", "program": "our DFT code", "known_error": "In our tests on over 100 crystals, our DFT code's and VASP's mean charges of an element differed by 0.01 e in the median, and by about 0.3 e at most, in perchlorates, where our DFT code's match a calculation with all the electrons."}, "notes": ["Sites are numbered by element in the order of the structure's list, and are given only where an element's atoms differ by 0.05 e or more.", "A Bader charge is not an oxidation state: in a salt it's usually smaller, and in an alloy it also counts how the atoms share the space.", "Our own script averages the atoms' charges, and gives any maximum of the density on a bond between two like atoms of a non-metal or metalloid to those atoms.", "The remaining notes are on the crystal's structure and ground state.", "A real form can lie above another if it is made at high pressure or temperature. DFT can also misrank two forms, as r²SCAN puts rutile above anatase, and hcp Co above bcc.", "In our tests on thirteen oxides of pentavalent V, the gap in r²SCAN was from 13% narrower than the measured one to 30% wider, and more often wider."], "values": {"mean_charges_e": {"In": 2.07, "V": 2.3, "O": -1.09}, "charges_of_unlike_sites_e": {"O1": -1.23, "O2": -1.07, "O3": -1.17, "O4": -1.01, "O5": -1.03}, "mean_basin_volumes_Å3": {"In": 11.8, "V": 7.6, "O": 15.8}}, "structure": {"cell": {"a": 10.306, "b": 9.429, "c": 7.058, "beta": 104.82}, "sites": [["In", "4g", 0, 0.1875, 0], ["In", "4i", 0.2112, 0, 0.3684], ["V", "4h", 0, 0.252, 0.5], ["V", "4i", 0.2732, 0, 0.905], ["O", "4i", 0.1412, 0, 0.0388], ["O", "4i", 0.2066, 0, 0.6622], ["O", "8j", 0.0479, 0.1553, 0.313], ["O", "8j", 0.1324, 0.3498, 0.6078], ["O", "8j", 0.1402, 0.3512, 0.027]], "relaxed_in": "r²SCAN", "starting_structure": "a calculated one from the Materials Project"}, "ground_state": {"method": "r²SCAN", "program": "our DFT code", "energy_above_hull_meV_per_atom": 24, "magnetic_order": "none"}, "notes_on_the_results": {"notes": ["The remaining notes are on the crystal's structure and ground state.", "The crystal lies 24 meV per atom above another structure of this formula, a measured one (COD 2106117) in space group Cmcm."]}, "run_times": {"this_property": ["Our DFT code, r²SCAN single point with Bader charges (24 atoms, 120 k-points): 12 s on 16 vCPUs (AMD EPYC)."]}}